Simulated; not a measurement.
{"defect": "a vacancy of S", "place": "1.5 Å into the monolayer MoS₂ from interface 1, monolayer MoS₂ under amorphous HfO₂", "stack": "amorphous HfO₂ on monolayer MoS₂", "series": ["the vacancy at site 7 in a stack of amorphous HfO₂ on monolayer MoS₂, and in stacks of the same bonding, by the sheet's metal", "the S vacancy in a stack of amorphous HfO₂ on monolayer MoS₂, by its depth at interface 1, monolayer MoS₂ under amorphous HfO₂"], "model": "The clean cell has 198 atoms and is 12.7 × 11.0 Å in the plane. It repeats 6 Å of monolayer MoS₂ and 13 Å of amorphous HfO₂, with no vacuum. The periodic stack alternates unstrained monolayer MoS₂ with amorphous HfO₂, whose outermost O atoms are 11 Å apart, across van der Waals gaps. One S atom has a weak bond of 2.9 Å to an exposed Hf. The oxide's faces have 2.9 hydroxyl groups per nm². The oxide was melted and quenched alone, between flat walls, on the learned potential NEP89, and then annealed on the learned potential PET-MAD, while a restraint kept the film from polarising along the normal. This one was chosen from 8 that r²SCAN+rVV10 relaxed, by their energies, gaps, built-in fields and odd coordinations. r²SCAN+rVV10 aged it by keeping whichever of 252 local disturbances lowered it without ordering the glass further, and relaxed its atoms and its period. It is one model of many possible local structures.", "method": "Plane-wave PAW DFT in our DFT code, with waves that fade out about a cutoff of 510 eV and end at 561, the one k-point (¼, ¼, ¼) and 0.01 eV of Gaussian smearing. The meta-GGA r²SCAN and the screened hybrid HSE06 each relaxed all the atoms, at a fixed lattice. In this stack r²SCAN has rVV10 and HSE06 has D3(BJ), and the others have no dispersion. In the model that corrects for periodic images, the sheet has its bulk crystal's permittivities over one layer's spacing, and a further 0.6 Å of vacuum, with smoothed edges, parts it from the insulator on each side. That width was fitted to the far atoms' potentials in 58 charged states of such stacks with glasses, and in five with h-BN. The learned potential PET-MAD, which knows no charge, relaxed 48 starts near this site and proposed 6 forms. Rough neutral single points, and then the relaxed states' orbitals, suggested which charges could be stable with the Fermi level between about -0.2 and 2.4 eV on HSE06's scale below. No charge past ±4 was tried, nor past ±2 in a cell that differs from the clean one only by an O atom or an added H. r²SCAN relaxed the likeliest forms, and some that were built by rule, with the charge +4, +3, +2, +1, 0, −1, −2, −3 or −4. In each charge that it held, it also relaxed any new form among the lowest two that another learned potential found from those forms and 32 or more distortions. That search had two rounds, whose starts and forms are counted together, repeats included. The second had more and other distortions, and handed up to twice as many forms to r²SCAN. HSE06 relaxed the lowest of them and further starts, with the charge +2, +1, 0, −1, −2 or −3. Each charge's lowest state was then solved again, in every functional, with a free spin and a search for lower electronic states. A charge counts only if it stays at the defect. Its periodic images are removed by this study's own solution of Komsa and Pasquarello's model, with a Gaussian charge and a fitted dipole between layers of calculated permittivity, lined up at the far atoms. As a check, HSE06 relaxed each state again in a cell of twice the area, without that search. A layer's band edges are calculated apart, in the same functional on a k-mesh, and lined up by the potential at its inner atoms. They are the bulk material's, and lack a thin layer's confinement, though a monolayer's are those of the lone sheet. A crystal's have r²SCAN's shift from spin–orbit coupling, which nothing else has, and a glass's lie in the tails of its bands. No energy has vibrations or temperature.", "known_errors": "Against 10 measured levels of dangling bonds at Si and SiC under SiO₂, HSE06 was 0.58 eV off on average (28% of the gap). That failed our check, as it did no better between like cases than predicting no change. On Si its +1/0 levels were on average 0.31 eV too low (28%), and its 0/−1 levels 0.13 eV too high (12%). On SiC those of a C adatom over a second-layer C, which may not be the measured centre, were 2.01 eV too high (62%). Against 46 measured levels of main-group defects in bulk crystals, placed in the middle of such stacks' channels, HSE06 gave a value for 43, and was 0.13 eV off on average (7% of the gap). That missed our marks, but beat predicting no change between like cases. Against 24 measured levels of transition metals placed likewise, HSE06 was 0.18 eV off on average (13% of the gap). That passed our check. Against 9 measured levels in insulators, which are less surely assigned, HSE06 gave a value for 7, and was 0.54 eV off on average (8% of the insulator's calculated gap), mostly too low. That missed our marks, but beat predicting no change between like cases. Against 36 measured valence offsets at insulators, HSE06 was 0.73 eV off on average (36% of their size), mostly too low. That missed our marks, but beat predicting no change between like cases. HSE06's isotropic hyperfine couplings were a median of 22% from 9 measured ones. That missed our marks, but beat predicting no change between like cases. A 4×4 k-mesh moved r²SCAN's formation energies of seven defects by up to 0.03 eV (about 1%) in a stack on Si that is 12 Å wide, and a Si vacancy's by 0.18 eV (about 5%) in one of 11 Å. The search for forms had one round unless the method says two, and it can miss a lower one, above all in a glass. After one round, a harder search put some charge over 0.1 eV lower in r²SCAN in 18 of 70 random defects, by 0.55 eV on average (19% of those formation energies) and up to 1.3. After two, a third round did so in 8 of 50 others, by 0.47 eV on average (23% of those formation energies) and up to 1.0. A state with fewer than two unpaired electrons had our DFT code's light search for lower electronic states, and its standard one lowered none of 180 such states. In 139 defects, VASP's r²SCAN levels on the same structures differed by 0.02 eV on average (0.8% of the first layer's HSE06 gap).", "notes": ["In r²SCAN charge −1 lies 0.12 eV lower, by its relaxation alone, once the defect has moved to a site nearby, which isn't counted here.", "HSE06's charge −1 has opposed spins, and is a broken-symmetry state."], "conventions": "Edges, levels and orbitals count from each functional's own valence edge of monolayer MoS₂, where that layer comes nearest to the defect. A formation energy has the Fermi level there, and exchanges atoms with orthorhombic S₈. A solid element has its r²SCAN structure, a dense k-mesh, and no spin unless it's Cr, Mn, Fe, Co or Ni. Atoms keep their numbers in the clean stack. The near atoms' places count from the defect's centre, with z across the layers. Each is at its periodic image nearest that, so a bond may cross the cell's edge. An IAO charge is an atom's charge in our DFT code's intrinsic atomic orbitals. A distortion leaves out any shift of the whole sheet against the film.", "the_site_in_the_clean_stack_in_HSE06": {"atoms": [{"atom": "S7", "bonds_angstrom": ["Mo 2.392", "Mo 2.392", "Mo 2.392"], "bond_angles_degrees": [82.8, 83.1, 83.1], "iao_charge": -0.17}], "distances_between_its_neighbours_angstrom": [3.16, 3.17, 3.17]}, "band_edges_eV": {"HSE06": {"monolayer MoS₂": {"valence": 0.0, "conduction": 2.12}, "amorphous HfO₂": {"valence": -0.82, "conduction": 4.74}}, "HISS": {"monolayer MoS₂": {"valence": 0.0, "conduction": 2.14}, "amorphous HfO₂": {"valence": -1.25, "conduction": 5.1}}, "TASK": {"monolayer MoS₂": {"valence": 0.0, "conduction": 1.76}, "amorphous HfO₂": {"valence": -0.36, "conduction": 4.96}}, "r²SCAN": {"monolayer MoS₂": {"valence": 0.0, "conduction": 1.73}, "amorphous HfO₂": {"valence": -0.41, "conduction": 4.0}}}, "lowest held charges as the Fermi level rises through the gap of monolayer MoS₂": {"HSE06": ["+1", "0", "−1", "−2"], "HISS": ["+1", "0", "−1", "−2"], "TASK": ["+1", "0", "−1"], "r²SCAN": ["0", "−1"]}, "charge_transition_levels": [{"charges": "+1/0", "eV": {"HSE06": 0.19, "HISS": 0.22, "TASK": 0.19}, "against monolayer MoS₂": {"in the gap": ["HSE06", "HISS", "TASK"]}, "in_HSE06": {"both_charges_can_be_the_lowest": true, "mass_weighted_distortion_angstrom_root_u": 1.7, "from the edges of monolayer MoS₂, eV": {"over_valence": 0.19, "under_conduction": 1.93}, "from the edges of amorphous HfO₂, eV": {"over_valence": 1.01, "under_conduction": 4.54}, "at the fixed atoms of charge +1": {"vertical_level_eV": 0.4, "relaxation_energy_eV": 0.21}, "eV in a cell of twice the area": 0.18}}, {"charges": "0/−1", "eV": {"HSE06": 1.43, "HISS": 1.18, "TASK": 1.46, "r²SCAN": 1.3}, "against monolayer MoS₂": {"in the gap": ["HSE06", "HISS", "TASK", "r²SCAN"]}, "in_HSE06": {"both_charges_can_be_the_lowest": true, "mass_weighted_distortion_angstrom_root_u": 1.5, "from the edges of monolayer MoS₂, eV": {"over_valence": 1.43, "under_conduction": 0.69}, "from the edges of amorphous HfO₂, eV": {"over_valence": 2.25, "under_conduction": 3.3}, "at the fixed atoms of charge 0": {"vertical_level_eV": 1.67, "relaxation_energy_eV": 0.23}, "at the fixed atoms of charge −1": {"vertical_level_eV": 1.22, "relaxation_energy_eV": 0.21}, "eV in a cell of twice the area": 1.43}}, {"charges": "−1/−2", "eV": {"HSE06": 1.99, "HISS": 1.91, "TASK": 2.01, "r²SCAN": 1.82}, "against monolayer MoS₂": {"in the gap": ["HSE06", "HISS"], "over the conduction edge": ["TASK", "r²SCAN"]}, "in_HSE06": {"both_charges_can_be_the_lowest": true, "mass_weighted_distortion_angstrom_root_u": 1.6, "from the edges of monolayer MoS₂, eV": {"over_valence": 1.99, "under_conduction": 0.13}, "from the edges of amorphous HfO₂, eV": {"over_valence": 2.81, "under_conduction": 2.75}, "at the fixed atoms of charge −1": {"vertical_level_eV": 2.22, "relaxation_energy_eV": 0.23}, "at the fixed atoms of charge −2": {"vertical_level_eV": 1.83, "relaxation_energy_eV": 0.16}, "eV in a cell of twice the area": 1.99}}], "U = E(q+1) + E(q−1) − 2E(q), in eV, by q": {"0": {"HSE06": 1.24, "HISS": 0.97, "TASK": 1.27}, "−1": {"HSE06": 0.55, "HISS": 0.73, "TASK": 0.55, "r²SCAN": 0.52}, "−2": {"r²SCAN": 0.68}}, "charge_states": [{"charge": "+1", "formation_energy_eV": {"HSE06": 3.39, "HISS": 2.98}, "in_HSE06": {"net_spin_moment_mu_B": 1, "atoms": [{"atom": "Mo20", "bonds_angstrom": {"S8": 2.358, "S21": 2.361, "S11": 2.363, "S10": 2.365, "S22": 2.371}, "iao_charge": 0.41, "iao_charge_in_the_clean_stack": 0.41}, {"atom": "Mo6", "bonds_angstrom": {"S2": 2.359, "S8": 2.36, "S27": 2.366, "S3": 2.367, "S28": 2.372}, "iao_charge": 0.41, "iao_charge_in_the_clean_stack": 0.41}, {"atom": "Mo17", "bonds_angstrom": {"S8": 2.359, "S40": 2.362, "S18": 2.365, "S39": 2.375, "S19": 2.376}, "iao_charge": 0.4, "iao_charge_in_the_clean_stack": 0.41}], "distances_across_the_defect_angstrom": {"Mo20–Mo17": 3.19, "Mo6–Mo17": 3.2, "Mo20–Mo6": 3.2}, "largest_move_of_a_host_atom_angstrom": {"within 5 Å": 0.08, "beyond": 0.16}, "hirshfeld_spins": {"Mo17": 0.27, "Mo20": 0.21, "Mo6": 0.19, "S8": 0.04}, "hyperfine_couplings_MHz": [{"atom": "Mo6", "isotope": "Mo-95", "isotropic": -28.0, "principal_values": [-45.2, -21.2, -17.5]}, {"atom": "Mo17", "isotope": "Mo-95", "isotropic": -24.6, "principal_values": [-45.1, -15.0, -13.9]}, {"atom": "Mo20", "isotope": "Mo-95", "isotropic": -26.5, "principal_values": [-44.7, -19.1, -15.9]}, {"atom": "S8", "isotope": "S-33", "isotropic": 0.2, "principal_values": [-4.9, -4.3, 10.0]}], "localised_orbitals": [{"eV": 0.34, "spin": "down", "filling": 0.0, "share_on_the_near_atoms": 0.71, "largest_shares": {"Mo17": 0.17, "Mo20": 0.17, "Mo6": 0.16, "S8": 0.05}}, {"eV": 1.09, "spin": "up", "filling": 0.0, "share_on_the_near_atoms": 0.75, "largest_shares": {"Mo17": 0.31, "Mo20": 0.14, "Mo6": 0.13}}, {"eV": 1.15, "spin": "up", "filling": 0.0, "share_on_the_near_atoms": 0.76, "largest_shares": {"Mo6": 0.27, "Mo20": 0.25, "Mo17": 0.06}}], "included_correction_for_periodic_images_eV": 0.03, "near_atoms_angstrom": {"Mo17": [1.51, -0.96, -1.6], "Mo20": [-0.07, 1.81, -1.6], "Mo6": [-1.68, -0.96, -1.59], "S18": [3.05, -0.03, -0.05], "S8": [-0.09, -0.04, -3.07], "S21": [1.49, 2.68, -0.07], "S10": [-1.63, 2.67, -0.04], "S39": [1.5, -2.75, -0.04], "S27": [-1.65, -2.75, -0.05], "S2": [-3.22, -0.06, -0.05], "O160": [-2.07, 0.63, 2.51], "O124": [0.62, -0.29, 3.57], "Mo32": [3.06, 1.77, -1.61], "Mo38": [-0.07, -3.66, -1.57], "Mo9": [-3.22, 1.76, -1.58], "Hf69": [-1.46, -0.86, 3.63], "O178": [-0.24, -2.57, 3.13], "S19": [3.08, -0.07, -3.15], "S22": [1.48, 2.72, -3.15], "S40": [1.52, -2.77, -3.12], "S11": [-1.64, 2.72, -3.11], "S28": [-1.67, -2.76, -3.14], "S3": [-3.25, -0.08, -3.13]}}, "change of HSE06's formation energy in a cell of twice the area, eV": 0.0}, {"charge": "0", "formation_energy_eV": {"HSE06": 3.59, "HISS": 3.19, "r²SCAN": 3.11}, "in_HSE06": {"net_spin_moment_mu_B": 0, "atoms": [{"atom": "Mo20", "bonds_angstrom": {"S8": 2.354, "S11": 2.37, "S22": 2.374, "S21": 2.376, "S10": 2.379}, "iao_charge": 0.38, "iao_charge_in_the_clean_stack": 0.41}, {"atom": "Mo6", "bonds_angstrom": {"S8": 2.355, "S3": 2.372, "S2": 2.374, "S28": 2.376, "S27": 2.381}, "iao_charge": 0.38, "iao_charge_in_the_clean_stack": 0.41}, {"atom": "Mo17", "bonds_angstrom": {"S8": 2.357, "S40": 2.366, "S18": 2.378, "S19": 2.38, "S39": 2.389}, "iao_charge": 0.37, "iao_charge_in_the_clean_stack": 0.41}], "distances_across_the_defect_angstrom": {"Mo20–Mo17": 3.08, "Mo6–Mo17": 3.08, "Mo20–Mo6": 3.09}, "largest_move_of_a_host_atom_angstrom": {"within 5 Å": 0.12, "beyond": 0.08}, "localised_orbitals": [{"eV": -0.14, "spin": "both", "filling": 1.0, "share_on_the_near_atoms": 0.52, "largest_shares": {"Mo17": 0.11, "Mo6": 0.11, "Mo20": 0.1, "S8": 0.05}}, {"eV": 1.78, "spin": "both", "filling": 0.0, "share_on_the_near_atoms": 0.73, "largest_shares": {"Mo17": 0.24, "Mo20": 0.17, "Mo6": 0.17}}, {"eV": 1.82, "spin": "both", "filling": 0.0, "share_on_the_near_atoms": 0.75, "largest_shares": {"Mo6": 0.22, "Mo20": 0.21, "Mo17": 0.14}}], "included_correction_for_periodic_images_eV": 0.0, "near_atoms_angstrom": {"Mo17": [1.44, -0.92, -1.63], "Mo20": [-0.1, 1.75, -1.63], "Mo6": [-1.65, -0.93, -1.62], "S18": [2.98, -0.02, -0.06], "S21": [1.46, 2.66, -0.08], "S39": [1.45, -2.72, -0.06], "S10": [-1.64, 2.65, -0.06], "S8": [-0.11, -0.03, -3.17], "S27": [-1.65, -2.73, -0.06], "S2": [-3.2, -0.05, -0.06], "O160": [-2.05, 0.65, 2.54], "O124": [0.63, -0.29, 3.58], "Mo32": [3.04, 1.78, -1.62], "Mo38": [-0.1, -3.66, -1.6], "Hf69": [-1.45, -0.86, 3.64], "Mo9": [-3.24, 1.77, -1.59], "O178": [-0.23, -2.57, 3.15], "S19": [3.05, -0.06, -3.15], "S22": [1.45, 2.71, -3.15], "S40": [1.49, -2.75, -3.13], "S11": [-1.67, 2.7, -3.13], "S28": [-1.69, -2.75, -3.15], "S3": [-3.26, -0.07, -3.13]}}, "change of HSE06's formation energy in a cell of twice the area, eV": -0.01}, {"charge": "−1", "formation_energy_eV": {"HSE06": 5.02, "HISS": 4.37, "r²SCAN": 4.41}, "in_HSE06": {"net_spin_moment_mu_B": 1, "atoms": [{"atom": "Mo20", "bonds_angstrom": {"S8": 2.359, "S11": 2.375, "S22": 2.378, "S21": 2.38, "S10": 2.383}, "iao_charge": 0.36, "iao_charge_in_the_clean_stack": 0.41}, {"atom": "Mo6", "bonds_angstrom": {"S3": 2.351, "S8": 2.363, "S2": 2.375, "S28": 2.392, "S27": 2.396}, "iao_charge": 0.36, "iao_charge_in_the_clean_stack": 0.41}, {"atom": "Mo17", "bonds_angstrom": {"S19": 2.361, "S8": 2.366, "S18": 2.375, "S40": 2.381, "S39": 2.403}, "iao_charge": 0.35, "iao_charge_in_the_clean_stack": 0.41}], "distances_across_the_defect_angstrom": {"Mo20–Mo17": 3.09, "Mo20–Mo6": 3.11, "Mo6–Mo17": 3.21}, "largest_move_of_a_host_atom_angstrom": {"within 5 Å": 0.13, "beyond": 0.19}, "hirshfeld_spins": {"Mo6": 0.64, "Mo17": 0.63, "Mo20": -0.33}, "hyperfine_couplings_MHz": [{"atom": "Mo17", "isotope": "Mo-95", "isotropic": 40.6, "principal_values": [14.9, 30.6, 76.4]}, {"atom": "Mo6", "isotope": "Mo-95", "isotropic": 38.5, "principal_values": [11.8, 28.6, 75.0]}, {"atom": "Mo20", "isotope": "Mo-95", "isotropic": 16.4, "principal_values": [1.2, 9.3, 38.9]}, {"atom": "Mo38", "isotope": "Mo-95", "isotropic": -7.2, "principal_values": [-15.5, -5.6, -0.4]}], "localised_orbitals": [{"eV": 0.32, "spin": "up", "filling": 1.0, "share_on_the_near_atoms": 0.64, "largest_shares": {"Mo17": 0.16, "Mo6": 0.16, "Mo20": 0.09, "S8": 0.08}}, {"eV": 0.4, "spin": "down", "filling": 1.0, "share_on_the_near_atoms": 0.54, "largest_shares": {"Mo6": 0.11, "Mo17": 0.1, "Mo20": 0.07, "Mo38": 0.07}}, {"eV": 0.63, "spin": "down", "filling": 1.0, "share_on_the_near_atoms": 0.62, "largest_shares": {"Mo20": 0.24, "Mo17": 0.1, "Mo6": 0.08, "Mo35": 0.05}}, {"eV": 1.14, "spin": "up", "filling": 1.0, "share_on_the_near_atoms": 0.76, "largest_shares": {"Mo6": 0.29, "Mo17": 0.25}}, {"eV": 2.41, "spin": "down", "filling": 0.0, "share_on_the_near_atoms": 0.67, "largest_shares": {"Mo20": 0.22, "Mo17": 0.16, "Mo6": 0.12}}, {"eV": 2.45, "spin": "up", "filling": 0.0, "share_on_the_near_atoms": 0.66, "largest_shares": {"Mo20": 0.32, "Mo17": 0.1, "Mo6": 0.09}}, {"eV": 2.64, "spin": "down", "filling": 0.0, "share_on_the_near_atoms": 0.61, "largest_shares": {"Mo6": 0.16, "Mo17": 0.11, "Mo20": 0.1, "Mo32": 0.05}}], "included_correction_for_periodic_images_eV": -0.01, "near_atoms_angstrom": {"Mo20": [-0.11, 1.74, -1.63], "Mo17": [1.49, -0.9, -1.67], "Mo6": [-1.72, -0.91, -1.66], "S18": [2.99, 0.0, -0.06], "S21": [1.45, 2.66, -0.08], "S39": [1.45, -2.7, -0.08], "S10": [-1.65, 2.65, -0.06], "S8": [-0.12, -0.04, -3.17], "S27": [-1.68, -2.71, -0.08], "S2": [-3.23, -0.03, -0.06], "O160": [-2.04, 0.66, 2.57], "O124": [0.64, -0.29, 3.59], "Mo32": [3.05, 1.8, -1.62], "Mo38": [-0.11, -3.67, -1.59], "Hf69": [-1.44, -0.86, 3.64], "Mo9": [-3.27, 1.79, -1.59], "O178": [-0.23, -2.57, 3.16], "S22": [1.45, 2.71, -3.15], "S19": [3.08, -0.03, -3.18], "S40": [1.47, -2.78, -3.13], "S11": [-1.69, 2.7, -3.12], "S28": [-1.69, -2.78, -3.16], "S3": [-3.31, -0.03, -3.16]}}, "change of HSE06's formation energy in a cell of twice the area, eV": -0.01}, {"charge": "−2", "formation_energy_eV": {"HSE06": 7.01, "HISS": 6.29, "r²SCAN": 6.23}, "in_HSE06": {"net_spin_moment_mu_B": 2, "atoms": [{"atom": "Mo20", "bonds_angstrom": {"S8": 2.366, "S11": 2.369, "S22": 2.37, "S21": 2.385, "S10": 2.387}, "iao_charge": 0.33, "iao_charge_in_the_clean_stack": 0.41}, {"atom": "Mo6", "bonds_angstrom": {"S3": 2.366, "S8": 2.368, "S28": 2.377, "S2": 2.384, "S27": 2.39}, "iao_charge": 0.32, "iao_charge_in_the_clean_stack": 0.41}, {"atom": "Mo17", "bonds_angstrom": {"S40": 2.362, "S8": 2.372, "S19": 2.379, "S18": 2.384, "S39": 2.396}, "iao_charge": 0.31, "iao_charge_in_the_clean_stack": 0.41}], "distances_across_the_defect_angstrom": {"Mo20–Mo17": 3.15, "Mo6–Mo17": 3.16, "Mo20–Mo6": 3.17}, "largest_move_of_a_host_atom_angstrom": {"within 5 Å": 0.17, "beyond": 0.31}, "hirshfeld_spins": {"Mo6": 0.68, "Mo20": 0.68, "Mo17": 0.65, "Mo32": -0.1}, "hyperfine_couplings_MHz": [{"atom": "Mo17", "isotope": "Mo-95", "isotropic": 35.8, "principal_values": [25.7, 26.4, 55.3]}, {"atom": "Mo20", "isotope": "Mo-95", "isotropic": 34.7, "principal_values": [24.1, 25.2, 54.9]}, {"atom": "Mo6", "isotope": "Mo-95", "isotropic": 33.5, "principal_values": [22.7, 24.3, 53.6]}, {"atom": "Mo38", "isotope": "Mo-95", "isotropic": -6.3, "principal_values": [-10.4, -6.0, -2.5]}], "localised_orbitals": [{"eV": 0.82, "spin": "down", "filling": 1.0, "share_on_the_near_atoms": 0.54, "largest_shares": {"Mo6": 0.1, "Mo20": 0.08, "Mo17": 0.07, "Mo38": 0.06}}, {"eV": 1.42, "spin": "down", "filling": 1.0, "share_on_the_near_atoms": 0.76, "largest_shares": {"Mo17": 0.2, "Mo20": 0.18, "Mo6": 0.17, "S8": 0.05}}, {"eV": 1.69, "spin": "up", "filling": 1.0, "share_on_the_near_atoms": 0.77, "largest_shares": {"Mo17": 0.22, "Mo6": 0.2, "Mo20": 0.19}}, {"eV": 1.71, "spin": "up", "filling": 1.0, "share_on_the_near_atoms": 0.78, "largest_shares": {"Mo6": 0.22, "Mo20": 0.22, "Mo17": 0.18}}, {"eV": 3.17, "spin": "down", "filling": 0.0, "share_on_the_near_atoms": 0.53, "largest_shares": {"Mo6": 0.12, "Mo17": 0.1, "Mo20": 0.09, "Mo1": 0.06}}], "included_correction_for_periodic_images_eV": 0.0, "near_atoms_angstrom": {"Mo17": [1.45, -0.89, -1.69], "Mo20": [-0.13, 1.84, -1.7], "Mo6": [-1.72, -0.9, -1.68], "S18": [2.95, 0.03, -0.08], "S39": [1.42, -2.67, -0.09], "S21": [1.42, 2.71, -0.1], "S27": [-1.68, -2.68, -0.09], "S10": [-1.66, 2.7, -0.08], "S8": [-0.14, 0.01, -3.2], "S2": [-3.23, 0.0, -0.08], "O160": [-2.02, 0.66, 2.59], "O124": [0.64, -0.3, 3.6], "Mo32": [3.04, 1.85, -1.62], "Mo38": [-0.13, -3.64, -1.62], "Hf69": [-1.43, -0.87, 3.64], "O178": [-0.23, -2.58, 3.17], "Mo9": [-3.3, 1.84, -1.58], "S19": [3.06, 0.02, -3.18], "S40": [1.45, -2.74, -3.15], "S22": [1.48, 2.76, -3.18], "S28": [-1.71, -2.74, -3.18], "S11": [-1.75, 2.76, -3.15], "S3": [-3.33, 0.02, -3.15]}}, "change of HSE06's formation energy in a cell of twice the area, eV": -0.01, "higher_forms_without_the_electronic_search": {"HSE06": [{"eV_higher": 0.32, "net_spin_moment_mu_B": 0}], "r²SCAN": [{"eV_higher": 0.17, "net_spin_moment_mu_B": 0}]}}], "to_add_to_HSE06's_formation_energies_eV": {"with S from monolayer MoS₂ that is in equilibrium with the element Mo": -1.45}, "HSE06's levels beyond that range, without the electronic search, eV": {"−2/−3": 2.84}, "charges_tried_and_not_held": {"HSE06": {"+2": "a hole lay in the stack's own filled states, wholly or in part"}, "r²SCAN": {"+4": "a hole lay in the stack's own filled states, wholly or in part", "+3": "a hole lay in the stack's own filled states, wholly or in part", "+2": "a hole lay in the stack's own filled states, wholly or in part", "+1": "a hole lay in the stack's own filled states, wholly or in part"}}, "agreement_of_the_functionals": {"formation_energies_of_one_sign": "4 of 4"}, "run_times": ["r²SCAN relaxation in our DFT code, 25 runs (197 to 198 atoms): 98 to 1,649 s each on 16 vCPUs (AMD EPYC, AMD EPYC 9755, Intel Xeon).", "search of the defect's forms with the learned potential PET-MAD, 2 runs (197 atoms): 114 to 238 s each on 16 vCPUs (AMD EPYC).", "r²SCAN single point with a search for lower states in our DFT code, 5 runs (197 to 198 atoms): 331 to 1,085 s each on 16 vCPUs (AMD EPYC).", "r²SCAN rough single points on the proposed forms in our DFT code (197 atoms): 79 s on 16 vCPUs (AMD EPYC).", "relaxations with a learned potential, and not DFT, 8 runs (197 atoms): 4 to 10 s each on one shared H100.", "HSE06 relaxation in our DFT code (198 atoms): 648 s on 16 vCPUs (AMD EPYC).", "HSE06 single point with a search for lower states in our DFT code, 10 runs (197 to 198 atoms): 58 to 208 s each on one H200.", "HSE06 relaxation in our DFT code, 11 runs (197 to 396 atoms): 24 to 134 s each on one H200.", "HSE06 relaxation in our DFT code (197 atoms): 43 s on one H100.", "HISS single point with a search for lower states in our DFT code, 4 runs (197 atoms): 116 to 217 s each on one H200.", "HISS single point with a search for lower states in our DFT code (198 atoms): 92 s on one H100.", "TASK single point with a search for lower states in our DFT code, 5 runs (197 to 198 atoms): 391 to 1,031 s each on 16 vCPUs (AMD EPYC)."]}